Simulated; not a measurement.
{"material": "Cd(0001) on CoSi₂(111) (fluorite structure)", "family": "metal films on silicides and a germanide", "design": {"metal": "Cd(0001)", "substrate": "CoSi2(111)"}, "interface": "Cd(0001) on CoSi₂(111) (fluorite structure)", "metal_structure": "hcp", "model": "A clean film on a clean face, at 0 K. It is strained to a common cell with at least six of its atoms to a layer, and never to a smaller one or a multiple of that, even where the two lattices match, so it usually meets the face at many different sites. The work of adhesion is the work to part them, or twice the metal's surface energy if that is less. The contact angle follows from it by the Young–Dupré equation.", "method": "r²SCAN+rVV10 with PAW at 450 eV, in the DFT code. The learned potential PET-MAD searched for the face's reconstruction and the film's placing, and DFT relaxed the lowest that it found, with the ceramic's lower half held and the film's outer layers rigid. There is no dipole correction. Each material's crystal and surface energy, and an insulator's band edges, were calculated once beforehand, and aren't among this design's timed runs.", "check_against_measurements": {"summary": "No measurement of wetting was found for these crystals, so the values are unchecked. On insulating oxides and halides, the same method's changes were 0.73 J/m² off, against 0.84 for predicting none.", "properties": {}}, "known_limit": "The work to part is the strained film's, while the metal's surface energy is the unstrained one. The contact angle, the cap on the work of adhesion and any interface energy therefore mix the two, and may be biased where the strain changes the film's area by over 5%, as it does in this cell. The size of that bias wasn't calculated.", "caution": "Some of these results are doubtful; see the notes after them.", "work_of_adhesion_J_per_m2": 0.92, "work_to_part_J_per_m2": 1.8, "work_to_part_before_sides_relax_J_per_m2": 2.6, "work_to_part_by_PET_MAD_J_per_m2": 1.18, "given_back_as_sides_relax_J_per_m2": {"film": 0.77, "ceramic": 0.03}, "contact_angle_degrees": 0, "metal_surface_energy_J_per_m2": 0.46, "ceramic_surface_energy_mean_of_both_faces_J_per_m2": 1.98, "first_layer_above_highest_ceramic_atom_angstrom": 2.82, "first_layer_to_nearest_ceramic_atom": {"Cd–Si": {"least_angstrom": 2.9, "mean_angstrom": 3.53, "film_atoms": 12, "film_atoms_near_the_least": 7, "near_means_within_angstrom": 0.35}, "Cd–Co": {"least_angstrom": 2.6, "mean_angstrom": 3.63, "film_atoms": 12, "film_atoms_near_the_least": 7, "near_means_within_angstrom": 0.35}}, "in_the_top_angstrom_of_a_cell_of_the_bare_face": "1 Si and 1 Co", "area_angstrom2": 85.4, "film_principal_strains": [-0.0345, -0.0345], "angle_as_laid_between_film_shortest_in_plane_bond_and_face_shortest_repeat_degrees": 10.9, "k_mesh": [3, 3, 1], "crystals": ["CoSi₂ is indexed in Fm-3m, with a = 5.308 Å, as DFT relaxed it. It started from the Crystallography Open Database's entry 1008148, which PET-MAD relaxed first."], "structure_relaxed_by_PET_MAD": {"cell_angstrom": [[-1.877, 9.751, 0.0], [-7.506, -6.501, 0.0], [0.0, 0.0, 30.262]], "elements": ["Si", "Si", "Si", "Si", "Si", "Si", "Si", "Co", "Co", "Co", "Co", "Co", "Co", "Co", "Si", "Si", "Si", "Si", "Si", "Si", "Si", "Si", "Si", "Si", "Si", "Si", "Si", "Si", "Co", "Co", "Co", "Co", "Co", "Co", "Co", "Si", "Si", "Si", "Si", "Si", "Si", "Si", "Si", "Si", "Si", "Si", "Si", "Si", "Si", "Co", "Co", "Co", "Co", "Co", "Co", "Co", "Si", "Si", "Si", "Si", "Si", "Si", "Si", "Cd", "Cd", "Cd", "Cd", "Cd", "Cd", "Cd", "Cd", "Cd", "Cd", "Cd", "Cd", "Cd", "Cd", "Cd", "Cd", "Cd", "Cd", "Cd", "Cd", "Cd", "Cd", "Cd", "Cd", "Cd", "Cd", "Cd", "Cd", "Cd", "Cd", "Cd", "Cd", "Cd", "Cd", "Cd", "Cd", "Cd", "Cd", "Cd", "Cd", "Cd", "Cd", "Cd", "Cd", "Cd", "Cd", "Cd", "Cd"], "positions_angstrom": [[-3.748, 2.173, 5.5], [-1.872, 5.423, 5.5], [-7.501, 2.173, 5.5], [-1.872, -1.078, 5.5], [-7.501, -4.328, 5.5], [-5.625, -1.078, 5.5], [-5.625, 5.423, 5.5], [-5.623, 1.09, 6.154], [-3.746, 4.341, 6.154], [-1.869, 7.591, 6.154], [-3.746, -2.16, 6.154], [-1.869, 1.09, 6.154], [-7.499, -2.16, 6.154], [-7.499, 4.341, 6.154], [-7.498, 0.007, 6.939], [-5.622, 3.257, 6.939], [-3.745, 6.508, 6.939], [-5.622, -3.243, 6.939], [-3.745, 0.007, 6.939], [-1.869, 3.257, 6.939], [-7.498, -6.494, 6.939], [-5.63, 1.084, 8.44], [-3.753, 4.334, 8.44], [-1.876, 7.584, 8.44], [-3.753, -2.167, 8.44], [-1.876, 1.084, 8.44], [-7.506, -2.167, 8.44], [-7.506, 4.334, 8.44], [-7.506, 0.0, 9.237], [-5.63, 3.25, 9.237], [-3.753, 6.501, 9.237], [-5.63, -3.25, 9.237], [-3.753, 0.0, 9.237], [-1.877, 3.25, 9.237], [0.0, 0.0, 9.237], [-3.751, 2.168, 10.008], [-1.874, 5.42, 10.015], [-7.506, 2.167, 10.016], [-1.873, -1.084, 10.015], [-7.505, -4.334, 10.009], [-5.628, -1.082, 10.008], [-5.627, 5.418, 10.008], [-7.506, -0.002, 11.526], [-5.63, 3.243, 11.521], [-3.745, 6.496, 11.525], [-5.627, -3.255, 11.519], [-3.746, -0.006, 11.521], [-1.873, 3.251, 11.522], [-1.874, 9.742, 11.526], [-3.751, 2.16, 12.332], [-1.874, 5.418, 12.35], [-7.51, 2.159, 12.351], [-1.87, -1.093, 12.35], [-7.505, -4.339, 12.334], [-5.627, -1.09, 12.331], [-5.629, 5.41, 12.332], [-5.624, 1.078, 12.93], [-3.754, 4.329, 12.928], [-1.874, 7.582, 12.968], [-3.753, -2.177, 12.925], [-1.873, 1.083, 12.929], [-7.498, -2.168, 12.932], [-7.508, 4.336, 12.929], [-9.375, 1.085, 16.703], [-4.44, 6.231, 17.379], [-5.618, 5.307, 14.957], [-9.243, 4.006, 17.375], [-11.38, 2.236, 14.983], [-7.477, 6.506, 16.855], [-9.457, 5.485, 14.962], [-5.628, 11.918, 14.978], [-7.406, 8.716, 14.956], [-8.78, 9.285, 17.373], [-9.382, -1.227, 14.984], [-7.373, 2.236, 14.984], [-7.863, 2.03, 19.166], [-10.931, 1.917, 19.167], [-4.016, 3.938, 19.339], [-6.909, 4.825, 19.278], [-11.442, 4.779, 19.342], [-6.316, 7.859, 19.272], [-9.232, 6.849, 19.262], [-11.395, 6.581, 17.058], [-5.466, 9.836, 17.065], [-7.004, 10.803, 19.339], [-9.3, -0.692, 19.165], [-5.63, 3.09, 17.067], [-9.358, 1.096, 21.976], [-4.667, 7.054, 21.976], [-5.605, 4.346, 21.976], [-8.42, 3.804, 21.976], [-11.235, 3.262, 21.976], [-7.482, 6.513, 21.976], [-10.297, 5.971, 21.976], [-5.605, 11.93, 21.976], [-6.544, 9.221, 21.976], [-9.358, 8.68, 21.976], [-10.297, -1.613, 21.976], [-6.544, 1.637, 21.976], [-8.107, 2.179, 24.762], [-10.922, 1.637, 24.762], [-4.354, 5.429, 24.762], [-7.169, 4.888, 24.762], [-9.984, 4.346, 24.762], [-6.231, 7.596, 24.762], [-9.046, 7.054, 24.762], [-11.86, 6.513, 24.762], [-5.292, 10.305, 24.762], [-8.107, 9.763, 24.762], [-9.046, -0.53, 24.762], [-5.292, 2.721, 24.762]]}, "structure_relaxed_by_DFT": {"cell_angstrom": [[-1.877, 9.751, 0.0], [-7.506, -6.501, 0.0], [0.0, 0.0, 30.262]], "elements": ["Si", "Si", "Si", "Si", "Si", "Si", "Si", "Co", "Co", "Co", "Co", "Co", "Co", "Co", "Si", "Si", "Si", "Si", "Si", "Si", "Si", "Si", "Si", "Si", "Si", "Si", "Si", "Si", "Co", "Co", "Co", "Co", "Co", "Co", "Co", "Si", "Si", "Si", "Si", "Si", "Si", "Si", "Si", "Si", "Si", "Si", "Si", "Si", "Si", "Co", "Co", "Co", "Co", "Co", "Co", "Co", "Si", "Si", "Si", "Si", "Si", "Si", "Si", "Cd", "Cd", "Cd", "Cd", "Cd", "Cd", "Cd", "Cd", "Cd", "Cd", "Cd", "Cd", "Cd", "Cd", "Cd", "Cd", "Cd", "Cd", "Cd", "Cd", "Cd", "Cd", "Cd", "Cd", "Cd", "Cd", "Cd", "Cd", "Cd", "Cd", "Cd", "Cd", "Cd", "Cd", "Cd", "Cd", "Cd", "Cd", "Cd", "Cd", "Cd", "Cd", "Cd", "Cd", "Cd", "Cd", "Cd", "Cd"], "positions_angstrom": [[-3.748, 2.173, 5.5], [-1.872, 5.423, 5.5], [-7.501, 2.173, 5.5], [-1.872, -1.078, 5.5], [-7.501, -4.328, 5.5], [-5.625, -1.078, 5.5], [-5.625, 5.423, 5.5], [-5.623, 1.09, 6.154], [-3.746, 4.341, 6.154], [-1.869, 7.591, 6.154], [-3.746, -2.16, 6.154], [-1.869, 1.09, 6.154], [-7.499, -2.16, 6.154], [-7.499, 4.341, 6.154], [-7.498, 0.007, 6.939], [-5.622, 3.257, 6.939], [-3.745, 6.508, 6.939], [-5.622, -3.243, 6.939], [-3.745, 0.007, 6.939], [-1.869, 3.257, 6.939], [-7.498, -6.494, 6.939], [-5.63, 1.084, 8.44], [-3.753, 4.334, 8.44], [-1.876, 7.584, 8.44], [-3.753, -2.167, 8.44], [-1.876, 1.084, 8.44], [-7.506, -2.167, 8.44], [-7.506, 4.334, 8.44], [-7.506, 0.0, 9.237], [-5.63, 3.25, 9.237], [-3.753, 6.501, 9.237], [-5.63, -3.25, 9.237], [-3.753, 0.0, 9.237], [-1.877, 3.25, 9.237], [0.0, 0.0, 9.237], [-3.752, 2.168, 10.027], [-1.876, 5.419, 10.03], [-7.506, 2.167, 10.03], [-1.874, -1.083, 10.03], [-7.505, -4.333, 10.026], [-5.629, -1.082, 10.026], [-5.629, 5.418, 10.026], [-7.504, 0.005, 11.509], [-5.629, 3.25, 11.506], [-3.748, 6.502, 11.509], [-5.628, -3.248, 11.507], [-3.747, 0.002, 11.507], [-1.875, 3.256, 11.507], [-1.876, 9.751, 11.509], [-3.75, 2.17, 12.359], [-1.872, 5.425, 12.366], [-7.509, 2.168, 12.366], [-1.87, -1.085, 12.367], [-7.504, -4.328, 12.358], [-5.624, -1.082, 12.358], [-5.63, 5.418, 12.356], [-5.624, 1.085, 12.946], [-3.753, 4.334, 12.946], [-1.874, 7.587, 12.97], [-3.751, -2.169, 12.941], [-1.875, 1.089, 12.947], [-7.5, -2.162, 12.942], [-7.507, 4.338, 12.942], [-9.364, 1.09, 16.742], [-4.459, 6.253, 17.404], [-5.588, 5.326, 14.958], [-9.23, 4.011, 17.414], [-11.337, 2.234, 14.986], [-7.494, 6.507, 16.816], [-9.474, 5.438, 14.96], [-5.622, 11.924, 14.996], [-7.436, 8.751, 14.961], [-8.78, 9.26, 17.42], [-9.405, -1.19, 14.987], [-7.391, 2.211, 14.984], [-7.849, 2.015, 19.154], [-10.926, 1.94, 19.152], [-4.006, 3.912, 19.29], [-6.91, 4.826, 19.226], [-11.486, 4.788, 19.293], [-6.322, 7.846, 19.227], [-9.237, 6.846, 19.229], [-11.334, 6.603, 17.048], [-5.485, 9.786, 17.043], [-6.977, 10.824, 19.292], [-9.323, -0.684, 19.152], [-5.661, 3.128, 17.046], [-9.361, 1.093, 21.877], [-4.669, 7.052, 21.877], [-5.608, 4.343, 21.877], [-8.422, 3.801, 21.877], [-11.237, 3.26, 21.877], [-7.484, 6.51, 21.877], [-10.299, 5.968, 21.877], [-5.608, 11.927, 21.877], [-6.546, 9.218, 21.877], [-9.361, 8.677, 21.877], [-10.299, -1.616, 21.877], [-6.546, 1.634, 21.877], [-8.11, 2.176, 24.662], [-10.925, 1.634, 24.662], [-4.357, 5.426, 24.662], [-7.171, 4.885, 24.662], [-9.986, 4.343, 24.662], [-6.233, 7.593, 24.662], [-9.048, 7.052, 24.662], [-11.863, 6.51, 24.662], [-5.295, 10.302, 24.662], [-8.11, 9.76, 24.662], [-9.048, -0.532, 24.662], [-5.295, 2.718, 24.662]]}, "work_of_adhesion_is_capped": "The calculated work to part is larger than the metal's own work of cohesion, so the work of adhesion is the latter. The work to part is the interface's, and a margin of under about 0.1 J/m² doesn't settle which would break first.", "notes_on_the_results": {"warnings": ["The first layer's atoms have moved sideways against one another by 0.8 Å in rms, so that layer has turned or rearranged under the rest of the film, and the results are for that structure. In PET-MAD this placing takes 1.18 J/m² to part, against a median of 1.18 for all 16.", "In every placing that PET-MAD tried, some atom left its layer, so this interface is not abrupt."]}, "run_times": ["search of a film's placings with PET-MAD (111 atoms): 159 s on 16 vCPUs (AMD EPYC).", "r²SCAN+rVV10 relaxation of a slab, 6 runs (48 to 111 atoms): 30 to 901 s each on 16 vCPUs (AMD EPYC)."]}